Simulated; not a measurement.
{"step": "Si–H + NH₃ → Si–NH₂ + H₂", "site": "a dangling bond on Si, backed by two Si and one Ge", "place": "0.8 Å into the Si₀.₅Ge₀.₅ from interface 2, strained Si₀.₅Ge₀.₅(001) under SiO₂", "stack": "SiO₂ on strained Si₀.₅Ge₀.₅(001)", "series": ["a molecule that takes the H off one passivated site (at H110, a dangling bond on Si, backed by two Si and one Ge) in a stack of SiO₂ on strained Si₀.₅Ge₀.₅(001), by the molecule", "the step X–H + NH₃ → X–NH₂ + H₂ (X is the site's own atom), at the dangling bonds in a stack of SiO₂ on strained Si₀.₅Ge₀.₅(001)", "X–H + NH₃ → X–NH₂ + H₂ (X is the site's own atom), at the dangling bond that H110 leaves in a stack of SiO₂ on Si(001) (model 3), and in stacks of the same bonding, by the channel's share of Ge"], "model": "The clean cell has 208 atoms and is 10.9 × 10.9 Å in the plane. It repeats 18 Å of Si₀.₅Ge₀.₅ and 12 Å of amorphous SiO₂, with no vacuum. In the plane the Si₀.₅Ge₀.₅ has r²SCAN's lattice constant of Si (a = 5.444 Å). The alloy is ordered, but its atoms that bond to the film's anions are all Si, and so are those that bear H. Its band edges are those of a 16-atom cell, which in r²SCAN lay within 0.06 eV (about 10% of the gap) of the mean of six random 64-atom ones. The film is one small, fully bonded network of about 2.2 g/cm³, which stands in for the glass. The channel's atoms with one, two and three bonds to O number 2, 5 and 2 at interface 1, and 2, 5 and 0 at interface 2. The cell has the bonds of a model of SiO₂ on Si(001). That is one of 48 networks that were annealed by switching bonds under a model of springs, with six H atoms on chosen sorts of site. The learned potential PET-MAD relaxed the lowest, and r²SCAN chose among eight for a low energy, a clean gap, a small field in the channel and a usual density. The cell was aged until 47 anneals and pushes with PET-MAD proposed nothing that r²SCAN put 0.01 eV lower. r²SCAN then relaxed its atoms and its period. A real interface has many local structures, and this is only one. The disorder of so small a cell leaves a built-in field of about 0.5 V/nm in the film, in HSE06, which shifts its levels with depth.", "method": "Plane-wave PAW DFT in our DFT code, with waves that fade out about a cutoff of 510 eV and end at 561, the one k-point (¼, ¼, ¼) and 0.01 eV of Gaussian smearing. A model of springs sketched routes for this step, with its possible partners and the sides from which they meet. A learned potential followed those, and proposed 3 routes. The meta-GGA r²SCAN took a single point at each one's top, and relaxed the ends of each, with all atoms free in a fixed lattice. It ran a climbing-image nudged elastic band of five inner images on 2 of them, and the one with about the lowest top is given, with a preference for the named bonds and for low ends. The screened hybrid HSE06 then relaxed that route's ends and band again. The values in the double range-separated hybrid HISS are single points on HSE06's structures. The values in r²SCAN+rVV10 and the GGA RPBE are single points on r²SCAN's structures. The periodic images of each stage's fitted dipole are removed by this study's own model of layered dielectrics. Every functional's start, top and end were solved with a search for lower electronic states. This is one step at one site of one model, and another mechanism can be lower. The energies have no vibrations, tunnelling or temperature.", "known_errors": "Against 10 measured activation energies of H₂'s reaction with dangling bonds and of the H's loss, with zero-point terms, HSE06 was 0.35 eV off on average (16% of their size). That missed our marks, but beat predicting no change between like cases. The others' mean misses were: HISS 0.36 eV (17%), r²SCAN 0.39 eV (18%). At the Si and Ge of a channel, its barriers counted from H₂ in the gas were on average 0.33 eV too low (21%), and its energies to free an H atom 0.48 eV too high (18%). Some of the measured barriers count from H₂ dissolved in the oxide, which could move that first error by 0.1 eV (6%) either way. Those are all in Si, SiGe, SiC or SiO₂, and no other material's, passivant's or step's energy was checked. In 162 cases drawn at random, a wider search from another seed found a top over 0.1 eV lower in r²SCAN for 11, by up to 1.05 eV (65% of its barrier). In 124 cases, VASP's r²SCAN barrier on the same structures differed by 0.01 eV on average (0.9%).", "notes": ["In HSE06 and r²SCAN an atom over 5 Å away moves by over 0.4 Å between the ends, so the energies may include a change in the stack itself."], "conventions": "The reaction energy is the end's less the start's. Each is this route's own local minimum, with the reactants or the products side by side, and their lowest form can lie well under it. Atoms keep their numbers in the clean stack, but for added ones and the site's own H, which follow those, and z runs across the layers. Each near atom is given in one periodic image, so a bond may cross the cell's edge. An IAO charge is an atom's charge in our DFT code's intrinsic atomic orbitals.", "bonds_in_HSE06": {"broken": ["Si7–H209", "N210–H213"], "formed": ["Si7–N210", "H209–H213"]}, "barrier_eV": {"HSE06": 0.89, "HISS": 1.03, "r²SCAN": 1.04, "r²SCAN+rVV10": 1.03, "RPBE": 0.98}, "reverse_barrier_eV": {"HSE06": 0.9, "HISS": 1.05, "r²SCAN": 1.08, "r²SCAN+rVV10": 1.07, "RPBE": 1.01}, "reaction_energy_eV": {"HSE06": -0.01, "HISS": -0.02, "r²SCAN": -0.04, "r²SCAN+rVV10": -0.05, "RPBE": -0.02}, "eV over the neutral passivated site alone and NH₃ in the gas": {"start": {"HSE06": 0.96, "HISS": 0.9, "r²SCAN": 0.7, "r²SCAN+rVV10": 0.45, "RPBE": 1.47}, "top": {"HSE06": 1.85, "HISS": 1.92, "r²SCAN": 1.75, "r²SCAN+rVV10": 1.48, "RPBE": 2.45}, "end": {"HSE06": 0.95, "HISS": 0.88, "r²SCAN": 0.66, "r²SCAN+rVV10": 0.4, "RPBE": 1.44}}, "agreement_of_the_functionals": {"spread_of_the_barrier": "0.15 eV, or 17% of HSE06's barrier", "all_give_the_reaction_energy_one_sign": true}, "paths": {"HSE06": {"distance_along_it_angstrom": [0.0, 3.19, 5.83, 8.3, 10.43, 12.62, 15.05], "uncorrected_energy_eV": [0.0, 0.2, 0.04, 0.07, 0.42, 0.89, -0.01], "lengths_angstrom": {"Si7–H209": [1.47, 1.46, 1.52, 1.53, 2.79, 2.79, 2.37], "Si7–N210": [3.07, 2.5, 1.96, 1.94, 1.87, 1.78, 1.73], "H209–H213": [3.42, 2.21, 2.25, 2.47, 2.57, 0.97, 0.75], "N210–H213": [1.01, 1.01, 1.01, 1.02, 1.03, 1.33, 2.62]}}, "r²SCAN": {"distance_along_it_angstrom": [0.0, 1.78, 4.03, 5.85, 7.39, 9.04, 10.93], "uncorrected_energy_eV": [0.0, 0.15, 0.23, 0.14, 0.07, 1.04, -0.04], "lengths_angstrom": {"Si7–H209": [1.47, 1.46, 1.47, 1.49, 1.55, 2.14, 2.38], "Si7–N210": [3.11, 2.94, 2.32, 2.05, 1.93, 1.83, 1.73], "H209–H213": [3.45, 2.7, 2.23, 2.16, 2.27, 1.13, 0.74], "N210–H213": [1.01, 1.01, 1.01, 1.02, 1.02, 1.23, 2.63]}}}, "hydrogen's_vibrations_in_r²SCAN": {"moving_atoms_with_all_others_held": ["H209", "H213"], "harmonic_modes_per_cm": {"start": [550, 745, 784, 1227, 2261, 3457], "top": ["1329i", 529, 748, 1356, 1382, 1725], "end": [267, 295, 456, 638, 768, 4327]}, "zero_point_energy_to_add_eV": {"barrier": {"H": -0.204, "D": -0.144}, "reverse_barrier": {"H": -0.063, "D": -0.044}, "reaction_energy": {"H": -0.141, "D": -0.1}}}, "rates": {"about": "Estimates as (kT/h) exp(−barrier/kT), with any zero-point term above, and with no entropy or tunnelling. They are for atoms that already lie as at that end, so the supply of a reactant isn't in them. A barrier under 0.15 eV has none, nor has a path with no top between its ends, or an end that is held or that lies over a dip. The isotope ratio is from the harmonic partition functions of the modes above. An error of 0.1 eV is a factor of 18 at 125 °C, and of 6 at 400 °C.", "forward at 125 °C": {"log10_per_second": {"HSE06": 4.2, "HISS": 2.5, "r²SCAN": 2.3, "r²SCAN+rVV10": 2.5, "RPBE": 3.1}, "spread_in_decades": 1.9, "rate_over_that_with_D_for_every_moving_H": 6.0}, "forward at 400 °C": {"log10_per_second": {"HSE06": 8.0, "HISS": 7.0, "r²SCAN": 6.9, "r²SCAN+rVV10": 7.0, "RPBE": 7.3}, "spread_in_decades": 1.1, "rate_over_that_with_D_for_every_moving_H": 3.0}, "reverse at 125 °C": {"log10_per_second": {"HSE06": 2.3, "HISS": 0.4, "r²SCAN": 0.0, "r²SCAN+rVV10": 0.2, "RPBE": 0.9}, "spread_in_decades": 2.3, "rate_over_that_with_D_for_every_moving_H": 2.8}, "reverse at 400 °C": {"log10_per_second": {"HSE06": 6.9, "HISS": 5.8, "r²SCAN": 5.5, "r²SCAN+rVV10": 5.6, "RPBE": 6.1}, "spread_in_decades": 1.4, "rate_over_that_with_D_for_every_moving_H": 2.3}}, "electrons_in_HSE06": {"gap of Si₀.₅Ge₀.₅, eV": 0.74, "start": {"iao_charges": {"H209": -0.09, "N210": -0.82, "H211": 0.29, "H212": 0.28, "H213": 0.3, "Si7": 0.15}}, "top": {"iao_charges": {"H209": -0.26, "N210": -0.77, "H211": 0.33, "H212": 0.3, "H213": 0.22, "Si7": 0.41}}, "end": {"iao_charges": {"H209": -0.02, "N210": -0.89, "H211": 0.3, "H212": 0.3, "H213": 0.05, "Si7": 0.48}}}, "ends_in_HSE06": {"start": [{"atom": "H209", "bonds_angstrom": {"Si7": 1.468}}, {"atom": "N210", "bonds_angstrom": {"H212": 1.006, "H213": 1.01, "H211": 1.01}, "bond_angles_degrees": [106.2, 107.7, 107.8]}, {"atom": "H211", "bonds_angstrom": {"N210": 1.01}}, {"atom": "H212", "bonds_angstrom": {"N210": 1.006}}, {"atom": "H213", "bonds_angstrom": {"N210": 1.01}}, {"atom": "Si7", "bonds_angstrom": {"H209": 1.468, "Si16": 2.385, "Ge15": 2.395, "Si8": 2.463}, "bond_angles_degrees": [105.0, 105.2, 108.5, 110.7, 113.1, 113.7]}], "end": [{"atom": "H209", "bonds_angstrom": {"H213": 0.746}}, {"atom": "N210", "bonds_angstrom": {"H212": 1.007, "H211": 1.01, "Si7": 1.73}, "bond_angles_degrees": [108.3, 114.5, 116.8]}, {"atom": "H211", "bonds_angstrom": {"N210": 1.01}}, {"atom": "H212", "bonds_angstrom": {"N210": 1.007}}, {"atom": "H213", "bonds_angstrom": {"H209": 0.746}}, {"atom": "Si7", "bonds_angstrom": {"N210": 1.73, "Ge15": 2.358, "Si16": 2.401, "Si8": 2.412}, "bond_angles_degrees": [102.1, 105.5, 107.8, 108.6, 108.6, 123.5]}]}, "near_atoms_in_HSE06_angstrom": {"start": {"H213": [0.73, 1.28, -1.61], "H209": [-1.94, 0.17, 0.21], "N210": [-0.14, 1.32, -1.09], "H212": [-0.76, 0.62, -1.48], "H211": [-0.57, 2.21, -1.28], "O146": [0.8, -1.2, -1.72], "Si7": [-1.46, 0.49, 1.55], "Si139": [1.98, -1.64, -0.69], "O185": [0.86, 3.2, 0.38], "Si8": [0.27, 2.25, 1.59], "O156": [1.29, -2.62, 0.38], "O160": [2.75, -0.42, 0.03], "O186": [-1.83, -1.67, -1.44], "Si16": [-0.73, -1.43, 2.77], "Si116": [-0.51, -1.94, -2.34], "Si6": [0.38, -3.17, 1.62], "Ge11": [2.05, 1.21, 2.79], "Si3": [3.59, 0.1, 1.35], "O199": [2.51, 2.89, -1.67], "Si129": [1.79, 3.96, -0.68], "O159": [-1.66, 1.27, -3.7], "Si128": [-3.43, -1.65, -1.21], "O175": [-3.75, -1.73, 0.39], "O194": [-0.8, -1.26, -3.78], "O170": [-2.61, 3.02, -1.84], "O167": [-4.08, -0.27, -1.8], "Ge15": [-3.38, 1.28, 2.74], "Si118": [-0.95, 0.13, -4.61], "Si140": [-2.68, 2.48, -3.37], "Si112": [3.54, 2.36, -2.82], "O195": [2.7, 1.59, -3.98], "O189": [0.85, 5.01, -1.48], "Si120": [-3.36, 3.98, -0.76], "O161": [-4.45, 3.11, 0.06], "Si4": [-5.07, 2.36, 1.39]}, "top, those over 0.1 Å from the start": {"H213": [0.0, 0.0, 0.0], "H209": [0.86, -0.32, 0.31], "N210": [-1.25, 0.45, -0.09], "H212": [-1.75, -0.23, -0.63], "H211": [-1.22, 1.34, -0.57], "O146": [0.63, -1.17, -1.8], "Si7": [-1.42, 0.56, 1.68], "Si139": [1.82, -1.45, -0.68], "O185": [0.38, 2.73, 0.07], "Si8": [0.25, 2.3, 1.68], "O160": [3.01, -0.46, -0.06], "O186": [-1.99, -1.79, -1.54], "Si116": [-0.62, -1.99, -2.41], "Ge11": [2.12, 1.28, 2.73], "O199": [2.36, 2.79, -1.68], "Si129": [1.47, 3.69, -0.67], "O159": [-1.65, 1.25, -3.59], "Si128": [-3.58, -1.68, -1.23], "O194": [-0.95, -1.33, -3.85], "Si112": [3.42, 2.33, -2.82], "O189": [0.76, 4.94, -1.42]}, "end, those over 0.1 Å from the start": {"H213": [0.53, 0.25, -0.07], "H209": [0.46, -0.08, 0.59], "N210": [-2.08, 0.56, -0.05], "H212": [-2.93, 1.06, -0.23], "H211": [-1.39, 0.85, -0.73], "Si7": [-1.58, 0.55, 1.61], "O185": [0.35, 2.67, 0.02], "Si8": [0.14, 2.24, 1.62], "O160": [2.89, -0.46, -0.04], "O186": [-1.82, -1.82, -1.46], "Ge11": [2.04, 1.28, 2.72], "O199": [2.4, 2.73, -1.66], "Si129": [1.47, 3.63, -0.67], "O159": [-1.6, 1.24, -3.58], "Ge15": [-3.44, 1.36, 2.82], "O189": [0.81, 4.9, -1.44]}}, "other_routes_in_r²SCAN": ["Its top lies 0.17 eV under the given one's, and in it Si140–N210 also breaks."], "run_times": ["r²SCAN relaxation in our DFT code (208 atoms): 57 s on 16 vCPUs (AMD EPYC).", "r²SCAN single point with a search for lower states in our DFT code, 4 runs (208 to 212 atoms): 104 to 388 s each on 16 vCPUs (AMD EPYC, Intel Xeon Platinum 8259CL).", "sketches of the reaction's routes from a model of springs: 5 s on 2 vCPUs (Intel Xeon).", "searches for saddles and their ends with a learned potential, and not DFT (212 atoms): 33 s on one shared H100.", "r²SCAN single point in our DFT code, 3 runs (212 atoms): 31 to 49 s each on 16 vCPUs (AMD EPYC).", "r²SCAN relaxation of a reaction's end in our DFT code, 6 runs (212 atoms): 152 to 396 s each on 16 vCPUs (AMD EPYC, AMD EPYC 9755, Intel Xeon, Intel Xeon 6975P-C).", "r²SCAN elastic band in our DFT code, 2 runs (212 atoms): 1,112 to 4,630 s each on 16 vCPUs (AMD EPYC, Intel Xeon).", "HSE06 relaxation in our DFT code (208 atoms): 292 s on 16 vCPUs (AMD EPYC).", "HSE06 single point with a search for lower states in our DFT code (208 atoms): 31 s on one H200.", "HSE06 relaxation of a reaction's end in our DFT code, 2 runs (212 atoms): 455 to 997 s each on 16 vCPUs (Intel Xeon 6975P-C, Intel Xeon Platinum 8259CL).", "HSE06 elastic band in our DFT code (212 atoms): 4,285 s on 32 vCPUs (AMD EPYC).", "HSE06 single point with a search for lower states in our DFT code, 3 runs (212 atoms): 34 s each on one H100.", "HISS single point with a search for lower states in our DFT code, 4 runs (208 to 212 atoms): 48 to 64 s each on one H100.", "RPBE single point with a search for lower states in our DFT code, 4 runs (208 to 212 atoms): 80 to 302 s each on 16 vCPUs (AMD EPYC, Intel Xeon).", "r²SCAN+rVV10 single point with a search for lower states in our DFT code, 4 runs (208 to 212 atoms): 103 to 245 s each on 16 vCPUs (AMD EPYC, Intel Xeon).", "r²SCAN displacements of hydrogen in our DFT code, 3 runs (212 atoms): 269 to 1,057 s each on 16 vCPUs (AMD EPYC, Intel Xeon)."]}